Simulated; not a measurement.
{"property": "formation energy and charge levels of a defect in a 2D semiconductor or insulator", "host": "monolayer PtSe₂ (1T)", "formula": "PtSe2", "defect": "an adatom of Pd", "symbol": "Pd_ad", "series": ["Adatoms on monolayer PtSe₂, with what is put in changing", "Monolayers with Pd as an adatom, with the host changing"], "method": "Plane-wave PAW DFT in our DFT code, on a free-standing monolayer that repeats only in its plane, with no symmetry and no vibrations. r²SCAN+rVV10 made 90 rough relaxations in a cell of 36 sites at one k-point, from different sites, remade bonds, random moves and net spins, and from the lowest neutral shapes among 120 relaxations in the learned potential PET-MAD and in another. r²SCAN+rVV10 relaxed the lowest few at each charge in the main cell of 75 sites at Γ, and HSE06, which has no dispersion here, relaxed the lowest few of those, and each charge's shape at the next. r²SCAN+rVV10 also tried HSE06's lowest. rev-vdW-DF2 relaxed only r²SCAN+rVV10's lowest, or failing that HSE06's. Each of these three functionals has its own lattice, which is held. Forces were brought under 0.025 eV/Å. The charges from −2 to +2 were tried. The screened hybrid is a single point on HSE06's structure. It is r²SCAN with a share of exact exchange that follows the sheet's calculated screening, from 6% at short range to 100% at long range. Spin–orbit coupling is only in the values that name it, which are single points with any moment along the normal. Each listed charge's lowest state in the main cell was tested by our DFT code's search for lower electronic states. A charged cell is corrected to a lone defect by our own form of the dielectric-slab correction (after Komsa and others, Phys. Rev. X 4, 031044), with r²SCAN+rVV10's static polarisabilities and the far atoms' potentials.", "lab_check_and_known_error": "This kind missed its lab check for levels, sites and ionisation energies, and passed it for the type of doping. The levels were measured by tunnelling in Mo and W dichalcogenides on substrates, while these sheets are free, and are themselves uncertain by 0.1 to 0.35 eV. With spin–orbit shifts added, HSE06's one-electron levels missed 21 measured depths by 0.30 eV on average (14% of the gap, against a mark of 10%), mostly by being shallower, and ordered 87% of clearly different pairs rightly. Its charge transition levels missed 12 by 0.29 eV (15%), the screened hybrid's by 0.27 (14%), and both ordered only 55% rightly. HSE06 had the measured type of doping in 24 of 26 cases, and the site, shape or spin in 10 of 14, some of them measured on thicker crystals, and two hosts' ionisation energies missed by 3% on average. Before doubtful measurements were set aside those were 25 of 29, 10 of 15 and, for three hosts, 6%. No formation energy was checked against a measurement. In r²SCAN+rVV10, and mostly in Mo and W dichalcogenides, a cell about twice as large moved formation energies and levels by 0.02 eV on average (under 1% of the mean energy or gap), though a shallow carrier's can move by 0.2. In that functional VASP repeated 49 formation energies to 0.02 eV on average (0.7% of their mean size), and 99 levels to under 0.01 eV (0.3% of the gap). In 59 cases from across this kind, a search with three times the starts found an HSE06 state that was over 0.1 eV lower (4% of a typical gap) at 10 of 195 charges, by up to 0.85 eV, though at none in a Mo or W dichalcogenide.", "definitions": "A defect counts as named while its guests stay near their sites and no other atom leaves its own by most of a bond. Other defects of the same atoms, such as swaps, weren't searched in full. Charge transition levels are thermodynamic, between the lowest shapes and spins found at each charge, and include the weakly screened energy of charging a sheet in vacuum. Of the band gaps, only the screened hybrid's and G₀W₀'s have that energy too, so a level just beyond another method's edge (a negative depth) can be inside a free sheet's gap. The screened hybrid's depths can be a few tenths of an eV too large, as its gap is mostly wider than G₀W₀'s and lacks spin–orbit coupling. A substrate or a dielectric would narrow the gap, and make donors and acceptors shallower. A carrier spreads over the cell if its mean weight on the outer half of the atoms is over 60% of that on all. A charge that is only such a carrier isn't counted, and a method that doesn't hold a charge has no value for its levels. A defect that is positive at mid-gap acts as a donor, and one that is negative as an acceptor, while a neutral one may still be a deep trap. There two charges are given where a level lies within 0.1 eV, and a neutral defect's spread carrier counts as given up. The screening length is 2π times the in-plane polarisability. One-electron levels are Kohn–Sham eigenvalues above that method's valence band, aligned by the far atoms with no charge correction. They're among the ten bands on either side of the last filled one, less those that spread over the cell. Without spin or spin–orbit coupling each holds two electrons. HSE06's solid reservoirs have r²SCAN+rVV10's cells, which are scaled to its own minimum unless they hold layers, chains or molecules. In a limit that is rich in one of the host's elements, the monolayer sets the other's, and no further compound is considered. A method in which the monolayer is unstable against its elements has no such limits. Heights count from the bent sheet, and nearest atoms are in Å from the defect's middle, with z along the normal. Moments are Hirshfeld's. A small v is a vacancy.", "notes": ["HSE06 suits metals poorly, so its formation energies that rest on metallic Pt are less sure, though the levels don't rest on that. In HSE06, r²SCAN+rVV10 and rev-vdW-DF2 that metal has a cohesion of about 4.9, 6.1 and 5.9 eV an atom.", "HSE06 suits metals poorly, so its formation energies that rest on metallic Pd are less sure, though the levels don't rest on that. In HSE06, r²SCAN+rVV10 and rev-vdW-DF2 that metal has a cohesion of about 3.0, 4.4 and 4.0 eV an atom.", "Pd_ad(+1) is counted, in r²SCAN+rVV10 and the runs that start from it, with another shape. There: One Pd lies 1.45 Å beyond the sheet's outer plane of atoms, in line with a site of Pt along the normal, with 3 Se at 2.47 (×2) and 2.66 Å and 1 Pt at 2.86 Å.", "In HSE06 the level to the charge +2 lies well inside the valence band, and isn't listed.", "In HSE06 the level to the charge -2 lies well inside the conduction band, and isn't listed."], "host_values": {"lattice_constants_Å": {"HSE06": [3.692], "r²SCAN+rVV10": [3.684], "rev-vdW-DF2": [3.719]}, "bonds_in_HSE06_Å": {"Pt–Se": [2.5]}, "band_gap_eV": {"HSE06": 1.98, "screened hybrid": 2.47, "r²SCAN+rVV10": 1.57, "rev-vdW-DF2": 1.3, "r²SCAN+rVV10 with spin–orbit coupling": 1.4, "G₀W₀ from r²SCAN, on HSE06's structure": 2.35}, "valence_band_from_the_vacuum_eV": {"HSE06": -6.13, "screened hybrid": -6.44, "r²SCAN+rVV10": -5.95, "rev-vdW-DF2": -5.86, "r²SCAN+rVV10 with spin–orbit coupling": -5.75}, "static_screening_length_in_r²SCAN+rVV10_Å": 45.9, "formation_energy_eV_per_formula_unit": {"HSE06": -1.55, "r²SCAN+rVV10": -1.06, "rev-vdW-DF2": -0.88}}, "formation_energy_when_neutral_eV": {"from fcc Pd": {"HSE06": 1.22, "r²SCAN+rVV10": 1.73, "rev-vdW-DF2": 1.58}}, "energy_released_as_the_free_neutral_atom_joins_the_sheet_eV": {"HSE06": 1.74, "r²SCAN+rVV10": 2.7, "rev-vdW-DF2": 2.44}, "charge_with_the_Fermi_level_at_mid_gap": {"HSE06": "0", "screened hybrid": "0", "r²SCAN+rVV10": "0", "rev-vdW-DF2": "0"}, "charges_stable_within_the_gap": {"HSE06": [1, 0], "screened hybrid": [1, 0, -1]}, "charge_transition_levels": [{"transition": "(+1/0)", "caution": "Some of these results are doubtful; see the notes after them.", "from_the_vacuum_eV": {"HSE06": -5.85, "screened hybrid": -5.94, "r²SCAN+rVV10": -5.89, "rev-vdW-DF2": -5.92, "r²SCAN+rVV10 with spin–orbit coupling": -5.86}, "above_the_valence_band_eV": {"HSE06": 0.29, "screened hybrid": 0.5, "r²SCAN+rVV10": 0.06, "rev-vdW-DF2": -0.06, "r²SCAN+rVV10 with spin–orbit coupling": -0.1}, "below_the_conduction_band_eV": {"HSE06": 1.69, "screened hybrid": 1.98, "r²SCAN+rVV10": 1.51, "rev-vdW-DF2": 1.36, "r²SCAN+rVV10 with spin–orbit coupling": 1.5}, "notes_on_the_results": {"caution": ["At the charge +1, r²SCAN+rVV10 has another shape or spin than HSE06, and rev-vdW-DF2 starts from that."]}}, {"transition": "(0/-1)", "from_the_vacuum_eV": {"HSE06": -4.12, "screened hybrid": -4.21, "r²SCAN+rVV10": -4.23, "rev-vdW-DF2": -4.32, "r²SCAN+rVV10 with spin–orbit coupling": -4.2}, "above_the_valence_band_eV": {"HSE06": 2.02, "screened hybrid": 2.23, "r²SCAN+rVV10": 1.72, "rev-vdW-DF2": 1.54, "r²SCAN+rVV10 with spin–orbit coupling": 1.55}, "below_the_conduction_band_eV": {"HSE06": -0.04, "screened hybrid": 0.24, "r²SCAN+rVV10": -0.15, "rev-vdW-DF2": -0.24, "r²SCAN+rVV10 with spin–orbit coupling": -0.16}}], "agreement_of_the_methods": "HSE06, r²SCAN+rVV10 and rev-vdW-DF2 agree on the sign of the formation energy from the elements, and span 0.51 eV, or 29% of the largest. HSE06, screened hybrid, r²SCAN+rVV10 and rev-vdW-DF2 agree on its charge at mid-gap. From the vacuum, the 4 functionals' (+1/0) levels span 0.09 eV, or 5% of HSE06's gap. From the vacuum, the 4 functionals' (0/-1) levels span 0.20 eV, or 10% of HSE06's gap.", "states": [{"charge": 1, "method": "HSE06", "net_spin_μB": 1, "structure": "One Pd lies 1.63 Å beyond the sheet's outer plane of atoms, bridging two atoms, with 3 Se at 2.48 (×2) and 3.07 Å and 1 Pt at 3.06 Å.", "largest_moments_μB": ["Pd 0.57", "Se 0.06", "Se 0.06", "Se 0.05", "Se 0.05"], "Bader_charges_e": ["Pd +0.29"], "one_electron_levels_in_the_gap_eV": {"HSE06": ["1.73: up, empty, 54% on Se, 37% on Pt, 9% on Pd", "0.90: down, empty, 44% on Pd, 42% on Se, 14% on Pt", "1.77: down, empty, 55% on Se, 38% on Pt, 7% on Pd"], "r²SCAN+rVV10 with spin–orbit coupling": ["0.01: filled", "0.23: empty", "1.19 (×2): empty"]}, "charge_correction_eV": 0.83, "nearest_atoms": ["Pd 0.00 0.00 2.92", "Se -0.38 1.85 1.31", "Se 1.41 -1.25 1.31", "Pt -0.42 -0.24 -0.10", "Se -2.24 -1.30 1.27"]}, {"charge": 0, "method": "HSE06", "net_spin_μB": 0, "structure": "One Pd lies 1.46 Å beyond the sheet's outer plane of atoms, in line with a site of Pt along the normal, with 3 Se at 2.55 Å and 1 Pt at 2.86 Å.", "Bader_charges_e": ["Pd +0.06"], "one_electron_levels_in_the_gap_eV": {"HSE06": ["0.01: filled, 55% on Se, 37% on Pd, 8% on Pt", "0.38 (×2): filled, 53% on Se, 34% on Pd, 12% on Pt", "1.89: empty, 55% on Se, 38% on Pt, 6% on Pd"], "r²SCAN+rVV10 with spin–orbit coupling": ["0.18 (×2): filled", "0.29 (×2): filled", "1.28 (×2): empty"]}, "nearest_atoms": ["Pd 0.00 0.00 2.73", "Se 1.81 -1.05 1.27", "Se -0.01 2.10 1.27", "Se -1.82 -1.05 1.27", "Pt -0.01 0.00 -0.13"], "next_states_found": [{"higher_by_eV": {"HSE06": 0.14}, "net_spin_μB": 0, "structure": "One Pd lies 1.57 Å beyond the sheet's outer plane of atoms, in line with a site of Se on the sheet's far side along the normal, with 3 Se at 2.58 Å."}]}, {"charge": -1, "method": "HSE06", "net_spin_μB": 1, "structure": "One Pd lies 1.57 Å beyond the sheet's outer plane of atoms, in line with a site of Se on the sheet's far side along the normal, with 3 Se at 2.55 Å.", "largest_moments_μB": ["Pt 0.16", "Pt 0.16", "Pt 0.15", "Se 0.12", "Se 0.11", "Se 0.11", "Pd -0.05"], "Bader_charges_e": ["Pd -0.02"], "one_electron_levels_in_the_gap_eV": {"HSE06": ["0.46 (×2): up, filled, 56% on Se, 30% on Pd, 15% on Pt", "1.28: up, filled, 55% on Se, 37% on Pt, 8% on Pd", "0.47 (×2): down, filled, 57% on Se, 30% on Pd, 13% on Pt", "1.83: down, empty, 53% on Se, 39% on Pt, 8% on Pd"], "r²SCAN+rVV10 with spin–orbit coupling": ["0.31: filled", "0.35 (×2): filled", "0.39: filled", "0.99: filled", "1.24: empty"]}, "charge_correction_eV": 0.71, "nearest_atoms": ["Pd 0.00 0.00 2.89", "Se 1.77 1.02 1.37", "Se 0.00 -2.04 1.37", "Se -1.78 1.03 1.37", "Pt 1.84 -1.06 0.02", "Pt 0.00 2.13 0.02", "Pt -1.85 -1.06 0.02"], "next_states_found": [{"higher_by_eV": {"HSE06": 0.07}, "net_spin_μB": 1, "structure": "One Pd lies 1.13 Å beyond the sheet's outer plane of atoms, with 3 Se at 2.36 and 2.69 (×2) Å and 1 Pt at 2.64 Å. Of the host's atoms, these have drawn apart: Pt–Se from 2.50 to 3.46 Å."}, {"higher_by_eV": {"HSE06": 0.1}, "net_spin_μB": 1, "structure": "One Pd lies 1.47 Å beyond the sheet's outer plane of atoms, in line with a site of Pt along the normal, with 3 Se at 2.55 Å and 1 Pt at 2.88 Å."}]}], "lowest_neutral_shapes_of_the_search": [{"method": "r²SCAN+rVV10, roughly, in the small cell", "above_the_lowest_eV": 0.0, "net_spin_μB": 0, "structure": "One Pd lies 1.43 Å beyond the sheet's outer plane of atoms, in line with a site of Pt along the normal, with 3 Se at 2.52 Å and 1 Pt at 2.84 Å."}, {"method": "r²SCAN+rVV10, roughly, in the small cell", "above_the_lowest_eV": 0.12, "net_spin_μB": 0, "structure": "One Pd lies 1.53 Å beyond the sheet's outer plane of atoms, in line with a site of Se on the sheet's far side along the normal, with 3 Se at 2.54 Å."}, {"method": "r²SCAN+rVV10, roughly, in the small cell", "above_the_lowest_eV": 0.21, "net_spin_μB": 0, "structure": "One Pd lies 1.15 Å beyond the sheet's outer plane of atoms, bridging two atoms, with 3 Se at 2.31, 2.67 and 2.69 Å and 1 Pt at 2.59 Å. Of the host's atoms, these have drawn apart: Pt–Se from 2.51 to 3.28 Å."}], "run_times": ["r²SCAN+rVV10 single point in our DFT code (36 atoms): 16 s on 4 vCPUs (AMD EPYC).", "r²SCAN+rVV10 rough relaxations of the search, up to eight in turn, in our DFT code, 19 runs (37 atoms): 31 to 2,157 s each on 4 vCPUs (AMD EPYC, Intel Xeon).", "relaxations with a learned potential, and not DFT (37 atoms): 7 s on one shared H100.", "relaxations with the learned potential PET-MAD, and not DFT (37 atoms): 106 s on 16 vCPUs (AMD EPYC).", "r²SCAN+rVV10 single point in our DFT code, 7 runs (75 to 76 atoms): 33 to 241 s each on 16 vCPUs (AMD EPYC, Intel Xeon).", "r²SCAN+rVV10 relaxation in our DFT code, 16 runs (76 atoms): 39 to 441 s each on 16 vCPUs (AMD EPYC, Intel Xeon).", "HSE06 single point in our DFT code (75 atoms): 15 s on one H200.", "HSE06 relaxation in our DFT code, 7 runs (76 atoms): 75 to 333 s each on 16 vCPUs (AMD EPYC, Intel Xeon).", "HSE06 relaxation in our DFT code, 8 runs (76 atoms): 10 to 19 s each on one H200.", "HSE06 search for a lower electronic state in our DFT code, 4 runs (76 atoms): 25 to 37 s each on one H200.", "HSE06 search for a lower electronic state in our DFT code (76 atoms): 103 s on one H100.", "r²SCAN+rVV10 search for a lower electronic state in our DFT code, 7 runs (76 atoms): 147 to 456 s each on 16 vCPUs (AMD EPYC, Intel Xeon).", "screened hybrid single point in our DFT code (75 atoms): 23 s on one H200.", "screened hybrid single point with a search for a lower electronic state in our DFT code, 4 runs (76 atoms): 38 to 83 s each on one H200.", "rev-vdW-DF2 single point in our DFT code (75 atoms): 21 s on 16 vCPUs (AMD EPYC).", "rev-vdW-DF2 relaxation with a search for a lower electronic state in our DFT code, 5 runs (76 atoms): 49 to 230 s each on 16 vCPUs (AMD EPYC, Intel Xeon).", "r²SCAN+rVV10 spin–orbit single point in our DFT code (75 atoms): 12 s on one H100.", "r²SCAN+rVV10 spin–orbit single point with a search for a lower electronic state in our DFT code, 4 runs (76 atoms): 18 to 77 s each on one H200.", "HSE06 search for a lower electronic state in our DFT code, 2 runs (76 atoms): 470 to 666 s each on 32 vCPUs (AMD EPYC, Intel Xeon).", "screened hybrid single point with a search for a lower electronic state in our DFT code (76 atoms): 50 s on one H100.", "r²SCAN+rVV10 spin–orbit single point with a search for a lower electronic state in our DFT code (76 atoms): 23 s on one H100."]}